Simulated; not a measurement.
{"formula": "C16H12FNO3", "space_group": "P-1", "property": "refractive index and optical absorption", "method": {"name": "r²SCAN+rVV10 by independent particles, moved to HSE06's gap, without excitons, local fields, phonons or spin–orbit coupling", "program": "dft", "known_error": "In our tests on three crystals of molecules or rare-gas atoms the refractive index was 6 to 9% too high, partly because their relaxed cells are denser than the measured ones."}, "notes": ["Local fields, which are strong in a molecule or a molecular ion, would lower the index most along its bonds, and can halve the birefringence, though they hardly changed a carbonate's.", "The onsets rest on HSE06's gap, which is too narrow in such crystals, and leave out excitons, which lower a real edge and so take back much of that error, or reverse it. In our two tests, that gap lay 0.3 and 0.4 eV above the measured edge of absorption.", "Coordinates of k are in the reciprocal axes of the conventional cell.", "The remaining notes are on the crystal's structure and ground state.", "In a crystal of molecules, the gap in r²SCAN+rVV10 was typically 35 to 45% narrower than by G₀W₀ in our tests."], "values": {"refractive_index_at_long_wavelengths": 1.78, "electronic_permittivity": 3.16, "refractive_index_at_589_nm": 1.83, "refractive_index_at_589_nm_by_polarisation": {"at 20° from c": 1.73, "at 25° from b": 1.78, "at 29° from a": 1.98}, "birefringence_at_long_wavelengths": 0.218, "birefringence_at_589_nm": 0.249, "abbe_number": 20, "onset_of_direct_absorption_at_1_per_μm_eV": 3.53, "onset_above_band_gap_eV": 0.11, "onset_of_direct_absorption_at_10_per_μm_eV": 4.32, "direct_absorption_at_589_nm_per_μm": 0, "efficiency_of_an_ideal_solar_cell_0.5_μm_thick_by_direct_absorption_percent": 0.6}, "structure": {"cell": {"a": 6.825, "b": 7.613, "c": 12.561, "alpha": 98, "beta": 103.38, "gamma": 95.52}, "sites": [["C", "2i", 0.0111, 0.112, 0.3225], ["C", "2i", 0.0422, 0.8021, 0.0442], ["C", "2i", 0.069, 0.9609, 0.3665], ["C", "2i", 0.0837, 0.7119, 0.9502], ["C", "2i", 0.0753, 0.3924, 0.1292], ["C", "2i", 0.0846, 0.1608, 0.6215], ["C", "2i", 0.1507, 0.2077, 0.9372], ["C", "2i", 0.1916, 0.8604, 0.707], ["C", "2i", 0.2468, 0.3992, 0.5732], ["C", "2i", 0.2738, 0.4028, 0.1153], ["C", "2i", 0.2889, 0.1349, 0.6492], ["C", "2i", 0.3082, 0.3103, 0.0183], ["C", "2i", 0.344, 0.9842, 0.6917], ["C", "2i", 0.4114, 0.2815, 0.6138], ["C", "2i", 0.4038, 0.6145, 0.3007], ["C", "2i", 0.4481, 0.5069, 0.2008], ["H", "2i", 0.0683, 0.6393, 0.4604], ["H", "2i", 0.0414, 0.4652, 0.2018], ["H", "2i", 0.1284, 0.2101, 0.3121], ["H", "2i", 0.1747, 0.1372, 0.8613], ["H", "2i", 0.2278, 0.9448, 0.3948], ["H", "2i", 0.2366, 0.7218, 0.9391], ["H", "2i", 0.2319, 0.7412, 0.7401], ["H", "2i", 0.2967, 0.7075, 0.2742], ["H", "2i", 0.3264, 0.5227, 0.3426], ["H", "2i", 0.4606, 0.3226, 0.0064], ["H", "2i", 0.4586, 0.6955, 0.5079], ["H", "2i", 0.5016, 0.9604, 0.7116], ["O", "2i", 0.2763, 0.5366, 0.5339], ["O", "2i", 0.3766, 0.4961, 0.8071], ["O", "2i", 0.4729, 0.2065, 0.5183], ["N", "2i", 0.0654, 0.3196, 0.5777], ["F", "2i", 0.1979, 0.9017, 0.1218]], "relaxed_in": "r²SCAN+rVV10", "starting_structure": "a measured one from the Crystallography Open Database"}, "ground_state": {"method": "r²SCAN+rVV10", "program": "dft", "energy_above_hull_meV_per_atom": 240, "magnetic_order": "none"}, "notes_on_the_results": {"notes": ["Every transition is moved up by 0.79 eV, which makes the least direct gap 3.51 eV, as in HSE06. The band gap in HSE06 is 3.42 eV, and without phonons nothing is absorbed between the two.", "The transition across r²SCAN+rVV10's least direct gap, at a point near k = (−0.13, 0.29, 0.05), is forbidden or nearly so: its Kane energy 2|p|²/m is under 0.01 eV. The first transition at that point whose mean Kane energy is 1 eV or more lies 0.89 eV higher.", "Some polarisation reaches 1 per μm at 3.51 eV, and at 4.19 eV all of them do, a spread of 0.68 eV. The first polarisation lies at 47° from b and the last at 39° from a, 48° apart. In between, the strongest absorption falls back to 0.31 per μm, at 3.86 eV.", "Up to 11 eV, the mean ε₂, smoothed by 0.1 eV, has peaks of 2.1 at 4.5 eV, 4.3 at 5.4 eV, 3.3 at 6.0 eV and 1.8 at 7.1 eV."]}, "run_times": {"this_property": ["HSE06 single point with band energies (66 atoms, 18 k-points, bands at 7 k-points): 34 s on 32 vCPUs (Intel Xeon).", "r²SCAN+rVV10 single point with independent-particle optics (66 atoms, 32 k-points, 16-point k-mesh for the optics, 261 bands, k·p interpolation between the k-points): 64 s on 16 vCPUs (Intel Xeon).", "r²SCAN+rVV10 single point with independent-particle optics (66 atoms, 32 k-points, 1 k-point for the optics, 91 empty bands): 54 s on 16 vCPUs (Intel Xeon).", "Together these used 50 vCPU-minutes."]}}